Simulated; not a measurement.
{"formula": "Ag2GaAlSe4", "space_group": "I-4", "property": "Raman spectrum", "method": {"name": "harmonic modes at Γ, from force constants by displacements in r²SCAN+rVV10, and Born charges and Raman tensors by perturbation theory in r²SCAN, with Placzek's formula for a powder's areas at 532 nm and 300 K, off resonance", "program": "The DFT code, with our own scripts for the modes, their symmetries and their areas", "known_error": "In our tests on 40 insulators, half of 110 measured Raman lines were met within 1.4%, and nine in ten within 7%; the line of largest area was the one that is measured strongest in 8 of 10 crystals (whose spectra we took from memory), and no efficiency was set against a measured one."}, "notes": ["Strongest means of largest area. Widths aren't calculated, and a narrow line may stand taller.", "Only a few kinds of bond are examined in naming a mode's motion, so it may also stretch others.", "The remaining notes are on the crystal's structure and ground state.", "r²SCAN+rVV10 puts Cu's and Ag's filled d levels too high, so such a compound's gap is typically 0.6 to 1.1 eV too narrow, and can close."], "caution": "Some of these results are doubtful; see the notes after them.", "values": {"lines_allowed_by_symmetry": 15, "strongest_line_cm-1": 177, "strongest_line_percent_of_area": 60, "strongest_line_efficiency_1e-9_per_cm_per_sr": 3100, "total_efficiency_1e-9_per_cm_per_sr": 5100, "lines": [{"frequency_cm-1": 22, "symmetry": "E", "area_percent_of_strongest": null, "kinetic_energy_and_motion": "Ag 65%, Se 32%"}, {"frequency_cm-1": 53, "symmetry": "B", "area_percent_of_strongest": 3, "kinetic_energy_and_motion": "Ag 73%"}, {"frequency_cm-1": 58, "symmetry": "B", "area_percent_of_strongest": 9, "kinetic_energy_and_motion": "Ag 60%, Se 25%"}, {"frequency_cm-1": 87, "symmetry": "E", "area_percent_of_strongest": 5, "kinetic_energy_and_motion": "Ag 39%, Se 35%, Ga 20%"}, {"frequency_cm-1": 141, "symmetry": "E", "area_percent_of_strongest": 19, "kinetic_energy_and_motion": "Se 49%, Ag 31%"}, {"frequency_cm-1": 150, "symmetry": "B", "area_percent_of_strongest": 10, "kinetic_energy_and_motion": "Se 68%, Ag 19%"}, {"frequency_cm-1": 154, "symmetry": "A", "area_percent_of_strongest": 1, "kinetic_energy_and_motion": "Se 100%"}, {"frequency_cm-1": 159, "symmetry": "E", "area_percent_of_strongest": 12, "kinetic_energy_and_motion": "Se 68%, Ag 31%"}, {"frequency_cm-1": 166, "symmetry": "B", "area_percent_of_strongest": 2, "kinetic_energy_and_motion": "Se 75%"}, {"frequency_cm-1": 177, "symmetry": "A", "area_percent_of_strongest": 100, "kinetic_energy_and_motion": "Se 100%"}, {"frequency_cm-1": 213, "symmetry": "A", "area_percent_of_strongest": 5, "kinetic_energy_and_motion": "Se 100%"}, {"frequency_cm-1": 243, "symmetry": "B", "area_percent_of_strongest": "<1", "kinetic_energy_and_motion": "Ga 50%, Se 49%; stretches Ga–Se"}, {"frequency_cm-1": 245, "symmetry": "E", "area_percent_of_strongest": "<1", "kinetic_energy_and_motion": "Ga 52%, Se 47%; stretches Ga–Se"}, {"frequency_cm-1": 344, "symmetry": "B", "area_percent_of_strongest": "<1", "kinetic_energy_and_motion": "Al 81%, Se 18%; stretches Al–Se"}, {"frequency_cm-1": 354, "symmetry": "E", "area_percent_of_strongest": "<1", "kinetic_energy_and_motion": "Al 81%, Se 18%; stretches Al–Se"}], "optical_modes_by_where_symmetry_allows_them": {"Raman": "3A", "Raman and infrared": "6B + 6E"}, "mean_electronic_permittivity": 6.84}, "structure": {"cell": {"a": 5.985, "c": 10.886}, "sites": [["Ag", "2a", 0, 0, 0], ["Ag", "2c", 0, 0.5, 0.25], ["Ga", "2b", 0, 0, 0.5], ["Al", "2d", 0, 0.5, 0.75], ["Se", "8g", 0.2163, 0.2509, 0.6259]], "relaxed_in": "r²SCAN+rVV10", "starting_structure": "a calculated one from the Open Quantum Materials Database"}, "ground_state": {"method": "r²SCAN+rVV10", "program": "dft", "energy_above_hull_meV_per_atom": 1, "magnetic_order": "none"}, "notes_on_the_results": {"notes": ["Its lines under 50 cm⁻¹ aren't counted among the strongest, in the shares or in the efficiencies. They lie close to the laser's own line, and their areas go nearly as the inverse square of an unsure frequency. As calculated, and in percent of the strongest line above 50 cm⁻¹, the area is 1 at 22 cm⁻¹.", "In the vibration at 177 cm⁻¹, with the largest move of an atom taken as 0.1 Å, the first-order changes of length include +0.05 Å for Al–Se (2.39 Å long), +0.06 Å for Ga–Se (2.41 Å long) and −0.07 to −0.06 Å for Ag–Se (2.64 Å long).", "For the three strongest lines above 50 cm⁻¹, the sites with at least 15% of the kinetic energy are: Se (100%) in the A line at 177 cm⁻¹; Se (49%) and Ag2 (18%) in the E line at 141 cm⁻¹; Se (68%) and Ag1 (16%) in the E line at 159 cm⁻¹. An element's sites are numbered in the structure's order.", "With a least direct gap of only 1.30 eV in r²SCAN+rVV10, the Raman strengths are rough, and in our test a gap of 1.2 eV gave ZnO the wrong strongest line. They grow fast as a gap narrows, so any error in the gap shows in them, and a laser of 2.33 eV that is near the real gap, or above it, gives other strengths, by resonance.", "Polar modes are given at their transverse frequencies, with only the Raman area that is scattered within about 15 cm⁻¹ of those. Their longitudinal and oblique waves scatter at other frequencies, up to 373 cm⁻¹, and are left out of the lines, the total and the shares.", "A separate calculation of its harmonic spectrum, by frozen waves, found no imaginary mode at its own wavevectors."]}, "run_times": {"this_property": ["r²SCAN+rVV10 finite-difference Γ-point phonons with their ground state (8 atoms, 128 k-points): 5.6 min on 4 vCPUs (Intel Xeon 6975P-C).", "r²SCAN DFPT permittivity and Born charges with their ground state (8 atoms, 128 k-points, further k-points of its own for the field's response): 2.1 min on 4 vCPUs (Intel Xeon 6975P-C).", "r²SCAN DFPT Raman tensors and χ⁽²⁾ with their ground state (8 atoms, 4×4×4 k-mesh, 8×8×8 k-mesh for the density and further k-points of its own for the field's response): 7.6 min on 16 vCPUs (AMD EPYC).", "Together these used 2.5 vCPU-hours."]}}